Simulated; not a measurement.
{"film": "amorphous In–Ga–Zn oxide (In:Ga:Zn = 3:1:1)", "atoms_in_a_cell": {"In": 42, "Ga": 14, "Zn": 14, "O": 98}, "method": "Plane-wave PAW calculations in our DFT code, on periodic amorphous cells of about 72 metal atoms, which a learned potential quenched and r²SCAN relaxed. The other methods are single points there, and the nuclei are at rest. DD-PBE0 has 1/ε∞ of exact exchange, and HISS is a double range-separated hybrid. DD-RSH-CAM has Thomas and Fermi's range here, counting the d shells, which isn't fitted to ε(q) as the published method's is. In the gaps that share is 0.26 and that range 1.28 Å⁻¹, while for ε∞ DD-PBE0's share is 1.11 over r²SCAN's ε∞ of the cell. The structures are from the one k-point (¼, ¼, ¼), and the levels and masses from a 2×2×2 mesh that includes Γ. Permittivities are by perturbation theory, with the field on a shifted 2×2×2 mesh. The middle of the smooth cutoff is at 540 eV, or 510 in the hybrids and 570 in TASK, and the ageing's trials were at 330.", "film's_making": "The film is modelled by 8 cubic, periodic and stoichiometric cells of 168 atoms, with no surface and no hydrogen of their own. A learned potential cooled each from a melt, at 10 K/ps from 1,900 to 700 K, at no pressure. r²SCAN relaxed the cells to zero pressure, though a cube keeps a shear stress of about 1 GPa, and aged them: it put a vacancy (neutral, and +2) or a proton at each O, or a hydride beside each metal atom, relaxed, undid that and relaxed again, and kept any form that was over 0.04 eV lower with no O–O or metal–metal bond. A wider search can still find lower ones. A sputtered or ALD film isn't made so, and its structure may differ.", "definitions": "The gap is from the highest filled level to the lowest empty one. The former is a localised tail state, so it isn't a Tauc gap. An edge's zero is the electrostatic potential within 0.5 Å of the O nuclei, less the free atom's, as a mean. It depends on the PAW datasets, so only changes between films in one method mean anything. Those aren't band offsets, since the zero moves with O's neighbours, as a core level does. The mass is the mean of three at the conduction band's minimum, with no carriers. The ions' part is harmonic and at fixed strain, and one soft mode can raise it greatly, so a film's is its cells' median. A metal atom is bonded to each O within 2.65 Å for In, 2.4 for Ga and 2.5 for Zn. The number of atoms that a state is spread over is the inverse of the sum of their shares' squares. Bragg strength is the mean of the three largest |⟨exp(ik·r)⟩|², and crystal-like atoms are counted by Steinhardt's q₆, each for the more ordered of the cations and the anions. A cell that passed 0.35 or 25% was dropped.", "known_errors": "In one cell of InGaZnO₄, Γ alone gave gaps within 0.05 eV (1.1%) of this mesh's in r²SCAN, TASK, HSE06, PBE0, DD-RSH-CAM and G₀W₀, and finer meshes raised r²SCAN's ε∞ by 0.4%. G₀W₀'s gap there, at Γ, was 21% wider from HSE06 than from r²SCAN. Before any ageing, eight cells of InGaZnO₄ that were three times as large had mean gaps at Γ 11 ± 4% narrower in r²SCAN and 7 ± 2% in HSE06 than eight of this size (with standard errors). So the gap isn't converged in size, probably since a larger cell holds a deeper tail state. In r²SCAN those cells were 1.3 ± 0.8% denser, and their mean bonds 0.1 to 0.2% longer. For ten cells drawn at random across the films, r²SCAN in VASP (at 600 eV, with its own PAW datasets) gave gaps at Γ 1.2 to 2.7% narrower than our DFT code's, and pressures of 0.8 to 1.1 GPa, which our DFT code's stiffnesses turn into 0.8 to 1.2% more volume. With harder datasets, at 750 eV and Γ alone, one of them had −0.6 GPa.", "lab_check": "Against measured films, r²SCAN's densities of InGaZnO₄, In₂O₃ and Ga₂O₃ were 2.3% off and the peaks of six bond lengths 0.9% (root mean squares), within our bars of 5 and 2%. Ten measured gaps, of eight compositions from In:Ga:Zn 1:0:1 to Ga₂O₃, were compared with the nearest of ours. On average HSE06's were 21% too narrow, which misses our bar of 15%, r²SCAN's 56%, TASK's 25% and those of G₀W₀ on r²SCAN 6%, while HISS's were 8% too wide, DD-PBE0's 9% and DD-RSH-CAM's 34%. A measured gap is an extrapolated onset, which leaves out the tail states that set these. HSE06's changes with composition were off by 18% of the measured changes (0.14 eV), within our bar of 50%. With no bar set, for InGaZnO₄ and Ga₂O₃ the root of DD-PBE0's ε∞ was 3 to 5% under the refractive index at 620 to 980 nm, and that ε∞ with the ions' part was 1 and 10% over the static permittivity. The masses and edges weren't checked.", "cell": 6, "structure_in_r²SCAN": {"cube's_side_Å": 13.0419, "positions_Å": ["In 4.756 0.670 0.025", "In 4.954 9.887 9.158", "In 5.068 4.445 0.787", "In 12.549 2.902 1.709", "In 12.886 6.079 0.980", "In 7.935 12.587 0.092", "In 3.324 8.149 0.913", "In 5.547 7.164 11.839", "In 4.752 2.050 3.243", "In 10.280 12.569 9.159", "In 4.188 5.943 3.998", "In 2.336 1.305 6.099", "In 1.801 7.696 6.083", "In 7.397 3.957 8.465", "In 6.691 4.286 5.015", "In 11.236 3.719 8.171", "In 13.017 6.512 9.077", "In 12.401 8.889 3.920", "In 7.830 4.523 11.752", "In 6.929 6.840 1.892", "In 6.554 6.932 8.651", "In 3.333 0.262 9.752", "In 9.717 6.591 9.377", "In 4.832 11.718 2.505", "In 1.898 2.736 12.210", "In 9.788 11.876 5.123", "In 9.660 7.694 12.903", "In 1.487 11.092 1.302", "In 0.455 8.422 12.045", "In 11.379 6.614 6.404", "In 9.918 10.748 2.040", "In 8.991 1.851 6.471", "In 6.535 12.496 10.299", "In 2.252 5.583 11.719", "In 7.142 9.796 4.197", "In 4.857 3.264 10.513", "In 11.287 4.312 11.813", "In 8.166 9.585 10.096", "In 10.133 1.182 2.521", "In 3.535 9.165 3.911", "In 12.833 12.050 3.885", "In 6.850 9.651 0.362", "Ga 1.272 12.534 11.886", "Ga 11.161 9.201 9.723", "Ga 5.685 1.290 7.430", "Ga 11.456 13.039 12.641", "Ga 9.467 4.834 1.336", "Ga 12.834 12.021 6.896", "Ga 0.071 5.699 3.908", "Ga 1.188 4.550 6.435", "Ga 3.034 7.594 9.394", "Ga 7.466 2.776 1.950", "Ga 8.781 2.059 10.305", "Ga 2.617 10.817 6.562", "Ga 4.194 3.971 7.199", "Ga 0.028 0.938 9.641", "Zn 5.002 12.130 5.496", "Zn 5.063 8.499 6.481", "Zn 8.716 5.758 6.194", "Zn 1.638 3.170 8.959", "Zn 12.401 1.929 5.370", "Zn 1.287 10.319 9.437", "Zn 10.371 3.718 4.351", "Zn 3.541 10.446 11.824", "Zn 2.350 4.014 1.984", "Zn 7.720 11.682 7.315", "Zn 9.762 7.468 3.562", "Zn 7.490 0.211 3.603", "Zn 8.497 8.655 6.581", "Zn 2.146 1.101 2.590", "O 7.124 2.959 10.375", "O 2.860 12.148 12.771", "O 1.713 7.409 8.099", "O 1.589 12.092 10.143", "O 3.077 4.261 0.120", "O 1.466 2.352 1.230", "O 11.321 4.537 1.015", "O 11.681 2.306 3.557", "O 11.819 7.532 12.917", "O 1.542 5.751 5.068", "O 9.988 10.521 9.293", "O 3.812 6.665 10.785", "O 4.234 10.192 7.191", "O 4.659 7.723 8.280", "O 11.373 5.302 9.963", "O 10.047 5.456 7.602", "O 5.624 0.117 3.874", "O 9.306 2.788 8.633", "O 9.948 12.203 0.384", "O 6.909 10.883 8.895", "O 3.172 7.430 2.837", "O 6.288 12.795 6.701", "O 6.765 8.388 5.690", "O 7.040 5.554 7.096", "O 8.122 0.981 1.768", "O 4.550 11.605 10.412", "O 4.709 4.600 5.573", "O 12.633 7.110 2.837", "O 11.425 7.787 8.496", "O 9.831 8.266 10.794", "O 6.539 0.602 12.048", "O 0.823 1.219 11.382", "O 9.570 3.088 11.598", "O 2.903 1.893 4.129", "O 12.181 12.941 8.317", "O 6.293 5.864 3.609", "O 0.316 4.422 12.340", "O 7.391 7.535 12.870", "O 7.537 4.425 0.919", "O 6.674 2.720 3.647", "O 5.301 0.985 9.223", "O 3.778 1.644 11.482", "O 5.707 4.802 11.793", "O 12.935 11.889 12.890", "O 5.663 2.439 1.149", "O 0.911 2.846 5.994", "O 12.743 2.763 9.258", "O 10.411 9.261 3.465", "O 3.792 7.553 5.383", "O 2.494 4.452 7.699", "O 7.506 10.883 11.681", "O 1.925 9.583 12.898", "O 4.072 4.213 2.736", "O 8.546 0.270 10.113", "O 9.081 0.828 4.580", "O 2.977 9.386 9.960", "O 5.118 10.519 4.305", "O 1.086 10.884 7.572", "O 10.866 12.305 3.183", "O 12.795 7.905 5.662", "O 12.798 9.552 10.406", "O 9.043 9.474 0.709", "O 1.163 7.004 10.615", "O 9.580 7.347 5.484", "O 0.973 12.758 2.424", "O 9.548 5.592 12.496", "O 8.369 8.065 8.403", "O 7.865 5.644 9.861", "O 5.242 4.196 8.694", "O 9.354 12.865 7.210", "O 3.319 10.278 2.139", "O 3.901 0.476 1.869", "O 11.431 0.326 10.790", "O 11.555 5.239 4.737", "O 0.611 4.637 2.481", "O 4.777 9.095 12.693", "O 0.396 0.215 5.586", "O 6.226 11.623 0.993", "O 5.008 6.563 0.836", "O 4.152 2.127 6.855", "O 8.284 11.371 3.357", "O 10.928 2.645 6.351", "O 8.456 10.487 5.942", "O 1.885 1.240 8.561", "O 3.155 12.439 5.951", "O 9.132 6.549 2.053", "O 1.658 6.925 0.250", "O 2.646 3.837 10.491", "O 1.996 9.666 5.226", "O 11.381 1.452 0.773", "O 9.306 3.337 2.491", "O 8.723 4.008 5.349", "O 0.161 10.291 2.764", "O 6.314 8.431 10.247", "O 6.635 8.850 2.384", "O 11.765 11.184 5.612", "O 12.789 5.233 7.422", "O 7.016 2.505 6.950"], "greatest_shear_stress_from_being_held_cubic_GPa": 1.5}, "network_in_r²SCAN": {"percent_of_atoms_by_their_number_of_bonds": {"In": {"4": 2, "5": 43, "6": 55}, "Ga": {"4": 71, "5": 29}, "Zn": {"3": 7, "4": 79, "5": 14}, "O": {"3": 44, "4": 56}}, "bonds'_quartiles_Å": {"In–O": [2.116, 2.162, 2.223], "Ga–O": [1.835, 1.871, 1.898], "Zn–O": [1.927, 1.966, 2.016]}, "percent_of_linked_polyhedra_that_share": {"a corner": 74, "an edge": 26, "a face": 0}, "radius_of_a_cell's_widest_void_to_the_nuclei_Å": 2.5, "Bragg_strength": 0.17, "percent_of_crystal-like_atoms": 5, "mean_Bader_charges_e": {"In": 1.94, "Ga": 1.93, "Zn": 1.3, "O": -1.29}}, "edge_states_in_HSE06": {"highest_filled": {"atoms_that_it_is_spread_over": 5, "percent_on": {"In": 3, "Ga": 0, "Zn": 9, "O": 88}}, "lowest_empty": {"atoms_that_it_is_spread_over": 154, "percent_on": {"In": 34, "Ga": 7, "Zn": 7, "O": 52}}}, "warnings_on_these_values": ["permittivities: soft_polar_mode"], "values": {"gap, in eV": {"r²SCAN": 1.23, "TASK": 2.16, "HSE06": 2.29, "HISS": 3.23, "DD-PBE0": 3.08, "DD-RSH-CAM": 3.86, "G₀W₀ on r²SCAN": 2.58}, "valence edge against a reference at the O atoms, in eV": {"r²SCAN": -10.26, "TASK": -10.77, "HSE06": -11.06, "HISS": -12.1, "DD-PBE0": -11.54, "DD-RSH-CAM": -12.35}, "conduction edge against a reference at the O atoms, in eV": {"r²SCAN": -9.03, "TASK": -8.61, "HSE06": -8.77, "HISS": -8.87, "DD-PBE0": -8.46, "DD-RSH-CAM": -8.49}, "electron's effective mass, in m₀": {"r²SCAN": 0.216, "TASK": 0.27, "HSE06": 0.241}, "optical permittivity ε∞": {"r²SCAN": 4.2, "DD-PBE0": 3.78}, "ions' part of the static permittivity": {"r²SCAN": 9.8}, "density, in g/cm³": {"r²SCAN": 6.2}, "mean In–O bond, in Å": {"r²SCAN": 2.182}, "mean Ga–O bond, in Å": {"r²SCAN": 1.89}, "mean Zn–O bond, in Å": {"r²SCAN": 1.982}, "mean number of bonds of In": {"r²SCAN": 5.52}, "mean number of bonds of Ga": {"r²SCAN": 4.29}, "mean number of bonds of Zn": {"r²SCAN": 4.07}, "mean number of bonds of O": {"r²SCAN": 3.56}}, "ageing_in_r²SCAN": {"trials": 434, "of_which_lowered_the_cell": 1, "lower_forms_taken": 1, "each_cell's_fall_in_energy_eV": [0.13], "like_trials_afterwards_at_random_sites": 24, "falls_of_over_0.04_eV_in_those": []}, "note_on_the_runs": "A run of the ageing, or of its test, holds dozens to hundreds of relaxations, of which only the longest gives the steps and atoms below. A figure in a warning there is one run's.", "run_times": ["anneals by molecular dynamics, and relaxations with a learned potential, and not DFT, 7 runs (168 atoms): 155 to 1,189 s each on one shared H100.", "r²SCAN relaxation of the atoms and the volume, in our DFT code (168 atoms): 45 s on 16 vCPUs (AMD EPYC).", "r²SCAN relaxations that age the cell, in our DFT code, 2 runs (167 to 169 atoms): 221 to 1,210 s each on one H200.", "r²SCAN relaxation of the atoms and the volume, in our DFT code (168 atoms): 9 s on one H200.", "permittivities by perturbation theory, in r²SCAN and then DD-PBE0, in our DFT code (168 atoms): 173 s on one H200.", "single points in r²SCAN, TASK, HSE06, HISS, DD-PBE0, DD-RSH-CAM, with the search for lower states, in our DFT code (168 atoms): 191 s on one H200.", "G₀W₀ on r²SCAN, in our DFT code (168 atoms): 37 s on one H200.", "effective masses by perturbation theory, in r²SCAN, TASK and HSE06, in our DFT code (168 atoms): 23 s on one H200.", "r²SCAN relaxations that test the cell's ageing, in our DFT code (167 atoms): 95 s on one H200."]}